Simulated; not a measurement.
{"formula": "CsLiMnCl4", "space_group": "P2_1/m", "property": "band gap", "method": {"name": "HSE06, without phonons or spin–orbit coupling", "program": "dft"}, "notes": ["Excitations within a partly filled d shell can absorb light far below this gap.", "Coordinates of k are in the reciprocal axes of the conventional cell.", "The remaining notes are on the crystal's structure and ground state.", "r²SCAN+U+rVV10 can choose the wrong magnetic order, or give one to a crystal that really has none."], "values": {"band_gap_eV": 5.48, "gap_type": "direct", "valence_top_at": "Γ", "conduction_bottom_at": "Γ", "least_direct_gap_eV": 5.48, "sizes_of_the_largest_moments_within_atomic_spheres_μB": {"Mn": 4.33}}, "structure": {"cell": {"a": 6.149, "b": 7.149, "c": 9.023, "beta": 105.26}, "sites": [["Cs", "2e", 0.242, 0.25, 0.4156], ["Li", "2e", 0.1682, 0.25, 0.8282], ["Mn", "2e", 0.6709, 0.25, 0.8545], ["Cl", "2e", 0.8269, 0.25, 0.629], ["Cl", "2e", 1.0194, 0.25, 0.038], ["Cl", "4f", 0.402, 0.0038, 0.7868]], "relaxed_in": "r²SCAN+U+rVV10 (U = 1.7 eV on Mn)", "starting_structure": "a calculated one from the Alexandria database"}, "ground_state": {"method": "r²SCAN+U+rVV10", "program": "dft", "energy_above_hull_meV_per_atom": 94, "band_gap_eV": 4.68, "magnetic_order": "antiferromagnetic"}, "notes_on_the_results": {"notes": ["The valence bands are as high at the zone-boundary point k = (0, 0, 0.5), to within 0.01 eV."], "on_the_method": {"known_error": "We have no test on such salts of divalent manganese, and in our tests on ten ionic halides without moments, to which it gave 4 to 6 eV, HSE06 was 1.1 to 2.6 eV narrower than the measured band gap."}}, "run_times": {"this_property": ["HSE06 single point with band energies (14 atoms, 18 k-points, bands at 7 k-points, spin-polarised): 75 s on 16 vCPUs (Intel Xeon)."]}}